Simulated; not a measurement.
{"title": "HF replacing NH₂ on (*N)₂(*NH)Hf(NH₂), on β-Si₃N₄(0001) with 6.0 NH₂ and 6.0 NH per nm²", "sort": "exchange of an end group", "process": "chemical etching, by neutral molecules or atoms in a vacuum, with no ions, light or solvent", "equation": "(*N)₂(*NH)Hf(NH₂) + HF(g) → (*N)₂(*NH)HfF + NH₃(g)", "notation": "A star marks an atom that is bound to the rest of the solid, a dot a dangling bond, and (g) one molecule or atom in the gas.", "surface": "β-Si₃N₄(0001) with 6.0 NH₂ and 6.0 NH per nm². Hf took the place of the reacting Si atom. The reacting atom also has a dative bond to *NH, which the step's equation leaves out.", "molecules": ["HF, hydrogen fluoride"], "series": [{"series": "A molecule breaks one of a surface atom's bonds (the proton's relay: none; the surface: β-Si₃N₄(0001) with 6.0 NH₂ and 6.0 NH per nm²; the site: 1; the bond: to NH₂; the atom's end groups: (NH₂); the atom's bonds to the solid: 3; the reacting element: Hf)", "what_changes": "the etchant", "here": "HF"}, {"series": "A molecule breaks one of a surface atom's bonds (the etchant: HF; the surface: β-Si₃N₄(0001) with 6.0 NH₂ and 6.0 NH per nm²; the site: 1; the bond: to NH₂; the atom's end groups: (NH₂); the atom's bonds to the solid: 3; the reacting element: Hf)", "what_changes": "the proton's relay", "here": "none"}, {"series": "A molecule breaks one of a surface atom's bonds (the etchant: HF; the proton's relay: none; the surface: β-Si₃N₄(0001) with 6.0 NH₂ and 6.0 NH per nm²; the site: 1; the bond: to NH₂; the atom's end groups: (NH₂); the atom's bonds to the solid: 3)", "what_changes": "the reacting element", "here": "Hf"}], "method": {"slab": "The slab was cut from the bulk crystal, with five atomic planes. Its lowest layers are held at the bulk's places, and their cut bonds are capped with H. Its top was annealed with the learned potential PET-MAD-S 1.6, and r²SCAN+rVV10 then chose among several forms. For this record DFT relaxed all but the 60 held atoms of the slab's 159 (HfSi₄₄N₆₉H₄₅), in a periodic cell of 13.16 by 13.16 Å at 120° (1.50 nm²) that is 25 Å high. The cell's sides and the held atoms' places were set beforehand, with our DFT code, another plane-wave PAW code.", "dft": "Plane-wave PAW DFT in VASP 6.6.1, with a cutoff of 500 eV, the Γ point alone, Gaussian smearing of 0.01 eV and a dipole correction. Each gas is one molecule in a box, at the same cutoff. The PAW datasets are VASP's F_GW_new, H_GW, Hf_sv_GW, N_GW_new and Si, whose projectors are applied in real space on slabs. Structures were converged on r²SCAN+rVV10's own forces, to 0.03 eV/Å unless a doubt says otherwise, by our optimiser, in which a learned potential only chooses the next point. Each energy is then a single point from a fresh start, with its total moment held at a whole number. Where a closed shell on a slab had orbitals that polarise easily, or a narrow gap, a start with opposed moments was tried too, and a triplet if that won, if the gap was narrow or, in r²SCAN+rVV10, if one atom had filled and empty levels close together. A molecule with a small gap was tried at other total moments. Other methods began from r²SCAN+rVV10's moments, and on a slab kept an open shell's total. The lowest state is given, and that search can miss a lower one. The values in HSE06-D3(BJ), rev-vdW-DF2 and RPBE are such single points on r²SCAN+rVV10's structures, and not those methods' own minima or saddles. RPBE has no dispersion term, so can put a state that dispersion binds, as it does a large adsorbed molecule, far too high. Short launches in RPBE start each run, seed its spins, and print the charges of r²SCAN+rVV10's orbitals, which they then hold still. Their energies and forces, of which VASP can warn, aren't used. HSE06's exact exchange is on VASP's coarser grid (PRECFOCK = Fast), which by an estimate puts about 1% of such cases off by 0.02 to 0.05 eV, or over 10% of a small value.", "search": "Paths were searched with the potential PET-MAD (PET-MAD-S 1.6, learned from r²SCAN without spin), with D3(BJ) added. From 1 choice of reacting atoms it relaxed 151 poses with the bonds half made, tried to climb from 3 of them to saddles, and drove the bonds from 16 other starts, and found 17 paths, repeats included. 4 of the lowest paths were then tried in DFT. The record gives one that runs downhill from the gas if there is one, and otherwise the lowest, preferring those without side reactions. Each saddle has a negative curvature in DFT, and was followed down on both sides. A lower path, or another reaction altogether, may exist. Any barrier between the gas and the path's start wasn't searched for in DFT. Beside those counts, a second search from 22 new starts, with another learned potential, offered DFT two further paths. The lowest product was also sought by a second search, from new starts. Adsorbed forms were then sought again, by 226 relaxations on PET-MAD, this time also keeping those in which a proton passes to a base. Some began on the nearby NH₂ groups, which was only tried for hydrogen halides. DFT relaxed 4 of the new forms, which gave the adsorbed complex.", "clusters": "A value “on a cluster” is the slab's in HSE06-D3(BJ), plus the named method's less HSE06-D3(BJ)'s on H19FHfN8Si4, which is cut from each structure around the reacting atoms, with H on its 13 cut bonds. A gas is its own cluster. Those runs are PySCF's, all-electron and scalar-relativistic (X2C), with density fitting and no counterpoise correction. The functionals are in x2c-TZVPPall with added diffuse functions, and the VV10 and rVV10 terms are evaluated on densities that were converged without them. Whatever the cluster leaves out, such as most of a molecule's binding by dispersion, stays the hybrid's. As a test of the cut, the change from r²SCAN+rVV10 to HSE06-D3(BJ) in the reaction energy differs by 0.01 eV between cluster and slab, or 1% of that value. In six steps of deposition, ωB97M-V's values on a cluster lay a mean 0.07 eV (6%) from its values on the whole slab in our DFT code, mostly binding more, and 0.19 eV (25%) for one adsorption.", "zero_point_terms": "They are harmonic, from the vibrations of 12 atoms at and around the reacting bonds, with all the others held. DFT's are from central differences of 0.03 Å, which soften the turning of an X–H, so that a free H₂'s or HF's reads up to about 200i cm⁻¹. "}, "known_errors": ["Where 17 saddles from the same search were set against experiments, mostly for small molecules on silicon and metals, r²SCAN+rVV10's energy from the gas was off by 0.38 eV on average (70% of their mean size), and too low in 16. Against seven measured activation energies of eliminations from silanes, halodisilanes and germanes in the gas, r²SCAN+rVV10 with zero-point terms was off by 0.18 eV on average (8%), and missed our mark on the changes between like reactions (0.28 eV off, or about 100% of their mean size). On those molecules ωB97M-V (7%) and CCSD(T) (5%) met our marks. The highest step of one atom's removal didn't predict the measured activation energies of eight whole etches of Si and SiO₂, and missed our mark. Three of those, all by halogens or their atoms, had a stage for which no path to a stable product was found, and the other five were off by 0.8 eV on average (about 80%). These checks, and any counts of repeated searches, are from calculations in our DFT code, another code. The quickest 26 of 28 steps that were searched afresh in both codes had the same sort of outcome, though in one a search found only a part of the path. Their r²SCAN+rVV10 barriers and other energies differed by a mean 0.018 eV (under 2%), and by at most 0.05 eV but for two reaction energies (0.13 and 0.28 eV), whose searches probably found different products. The other 2 weren't compared.", "In a random 44 steps with a whole barrier, a harder search from another seed moved that by a mean 0.04 eV (3%), and lowered no highest saddle by over 0.05 eV, but in two it found only a barrier 0.3 or 0.5 eV (5 or 48%) higher. Of eight with a partial or stray path, it lowered one by 1.05 eV (75% of those barriers' mean). Of 11 with no barrier, it gave a saddle in one. ", "Energies are electronic ones, extrapolated to no smearing, with no zero-point, thermal or entropy terms and no spin–orbit coupling. They hold for this slab and coverage, and the slab's size wasn't varied for this case.", "A lower adsorbed form may still lie nearby. "], "doubts": ["The crystal's own narrow channels run straight through the slab, to its held back.", "Some of these results are doubtful; see the notes after them."], "reacting_bonds": {"mechanism_searched": "The reacting Hf atom gains F, and the N atom from which it parts gains H.", "site_and_mechanism": "directly", "bonds_to_form": ["Hf85–F160", "N133–H161"], "bonds_to_break": ["F160–H161", "Hf85–N133"]}, "outcome": "One saddle was found on the path. The step's largest rise is from the path's start to the products apart.", "values": [{"quantity": "barrier, for a later part of the step", "definition": "The energy of the saddle less that of the path's start.", "eV": {"r²SCAN+rVV10": 0.27, "HSE06-D3(BJ)": 0.2, "rev-vdW-DF2": 0.25, "RPBE": 0.12, "ωB97M-V on a cluster": 0.27}}, {"quantity": "saddle's energy from the gas, for a later part of the step", "definition": "The energy of the saddle less that of the reactants apart. It's negative where the saddle lies below the gas's level.", "eV": {"r²SCAN+rVV10": -1.66, "HSE06-D3(BJ)": -1.53, "rev-vdW-DF2": -1.54, "RPBE": -1.27, "ωB97M-V on a cluster": -1.55}}, {"quantity": "reverse barrier, for a part of the step", "definition": "The energy of the saddle less that of the path's end.", "eV": {"r²SCAN+rVV10": 0.19, "HSE06-D3(BJ)": 0.24, "rev-vdW-DF2": 0.21, "RPBE": 0.26, "ωB97M-V on a cluster": 0.23}}, {"quantity": "largest rise", "definition": "Each method's own largest rise from one state to a later one, between the reactants and the products, among the states that it calculated. In r²SCAN+rVV10 it's from the path's start to the products apart.", "eV": {"r²SCAN+rVV10": 0.55, "HSE06-D3(BJ)": 0.47, "rev-vdW-DF2": 0.45, "RPBE": 0.12, "ωB97M-V on a cluster": 0.48}}, {"quantity": "adsorption energy", "definition": "The energy of the adsorbed complex less that of the reactants apart. It's negative where the gas binds, and includes a proton's move to a base. Only places near the reacting sites were searched.", "eV": {"r²SCAN+rVV10": -1.13, "HSE06-D3(BJ)": -1.0, "rev-vdW-DF2": -1.09, "RPBE": -0.65, "ωB97M-V on a cluster": -0.95}}, {"quantity": "reaction energy", "definition": "The energy of the products apart less that of the reactants apart. It's negative where the step releases energy. The surface after was relaxed from this path's end, and may not be in its lowest form.", "eV": {"r²SCAN+rVV10": -1.38, "HSE06-D3(BJ)": -1.3, "rev-vdW-DF2": -1.34, "RPBE": -1.49, "ωB97M-V on a cluster": -1.33}}, {"quantity": "reaction energy before anything leaves", "definition": "The energy of the path's end less that of the reactants apart.", "eV": {"r²SCAN+rVV10": -1.85, "HSE06-D3(BJ)": -1.77, "rev-vdW-DF2": -1.76, "RPBE": -1.54, "ωB97M-V on a cluster": -1.78}}, {"quantity": "desorption energy of what leaves", "definition": "The energy of the products apart less that of the path's end. It includes the surface's relaxation afterwards, and no barrier to it was searched for.", "eV": {"r²SCAN+rVV10": 0.46, "HSE06-D3(BJ)": 0.47, "rev-vdW-DF2": 0.41, "RPBE": 0.05, "ωB97M-V on a cluster": 0.45}}], "notes": ["In the adsorbed complex a proton is already shared or has passed to a base, and no other bond has changed.", "A separate search over sites and conformers found no product of this equation alone that lies more than 0.05 eV below this path's.", "The first search's path had its top at -1.66 eV from the reactants apart in r²SCAN+rVV10, and a saddle at which none of the step's bonds was clearly changing. So the search was repeated from another seed. That gave a path whose saddles and end reach -1.67 eV, and whose reaction energy, with any further reactions, is -1.38 eV. It was less sound or not clearly better, so this record gives the first. The first's reaction energy is -1.38 eV.", "No rate is given, since the barrier or the vibrations that were calculated don't support one."], "states": {"about": "All of these are r²SCAN+rVV10's, unless a key names another method. An atom's number is its place in the cell, and a bonded neighbour is any atom within about 1.3 times the sum of the covalent radii, which at a saddle can be a mere contact. Energies count from the surface before the step, with any arriving gas far away. An imaginary wavenumber is from DFT's curvature along a direction that the optimiser's model gave, so its size is roughly a lower limit. Stiff vibrations are the harmonic ones above 1300 cm⁻¹, of the atoms around the reacting bonds alone. A slab's gap and edges are those of the whole thin slab at its k-points, surface states and underside included, so they aren't the material's own. Where a molecule has no bound empty level, its LUMO is a state of its box. The dipole is the whole cell's, and is positive where its positive end is on top. Bader's charges are from VASP's smooth valence density, in basins that critic2 found, and in tests lay up to 0.23 e from those of our DFT code (about 6% of Si's, and 10% of H's). ", "in_order": [{"state": "the surface before the step", "is": "a minimum", "lengths_Å": {"Hf85–N133": 2.08}, "stiff_vibrations_per_cm": [1529, 3391, 3436, 3495, 3587], "bonded_neighbours_Å": {"Hf85": "N99 2.04, N79 2.04, N94 2.05, N133 2.08, N100 2.62", "N133": "H139 1.01, H136 1.01, Hf85 2.08"}, "bader_charges_e": {"Hf85": 2.42, "N133": -1.46}, "gap_eV": {"r²SCAN+rVV10": 3.64, "HSE06-D3(BJ)": 4.13}, "band_edges_from_the_vacuum_eV": {"r²SCAN+rVV10": {"highest_filled": -4.28, "lowest_empty": -0.64}, "HSE06-D3(BJ)": {"highest_filled": -4.86, "lowest_empty": -0.73}}, "dipole_e_Å": 0.72}, {"state": "the arriving gas", "is": "a molecule of HF", "lengths_Å": {"F160–H161": 0.92}, "stiff_vibrations_per_cm": [4055], "bonded_neighbours_Å": {"F160": "H161 0.92", "H161": "F160 0.92"}, "bader_charges_e": {"F160": -0.77, "H161": 0.77}, "homo_lumo_gap_eV": {"r²SCAN+rVV10": 9.72, "HSE06-D3(BJ)": 10.73}}, {"state": "the adsorbed complex", "is": "a minimum off the path, the lowest that was found before the step's heavy atoms react, which may lie at another site", "energy_eV": -1.13, "lengths_Å": {"F160–H161": 1.51, "H161–N133": 1.08, "H161–Hf85": 2.72}, "stiff_vibrations_per_cm": [1333, 1599, 1672, 2509, 3325, 3383, 3395, 3526], "bonded_neighbours_Å": {"Hf85": "N79 1.99, N99 2.02, N94 2.04, N133 2.28, N100 2.57", "N133": "H139 1.02, H136 1.02, H161 1.08, Hf85 2.28", "F160": "none", "H161": "N133 1.08"}, "bader_charges_e": {"Hf85": 2.4, "N133": -1.44, "F160": -0.83, "H161": 0.58, "sum over the atoms from the gas": -0.25}, "gap_eV": {"r²SCAN+rVV10": 3.82, "HSE06-D3(BJ)": 4.35}, "dipole_e_Å": 0.48}, {"state": "the path's start", "is": "a minimum", "energy_eV": -1.93, "lengths_Å": {"Hf85–F160": 2.04, "N133–H161": 1.02, "F160–H161": 2.13, "Hf85–N133": 2.46}, "stiff_vibrations_per_cm": [1623, 1654, 3400, 3462, 3499, 3516, 3536], "bonded_neighbours_Å": {"Hf85": "N99 2.04, N79 2.07, N94 2.08, N133 2.46, N100 2.81, N103 2.81, F160 2.04", "N133": "H161 1.02, H139 1.02, H136 1.02, Hf85 2.46", "F160": "Hf85 2.04", "H161": "N133 1.02"}, "bader_charges_e": {"Hf85": 2.5, "N133": -1.33, "F160": -0.79, "H161": 0.47, "sum over the atoms from the gas": -0.31}, "gap_eV": {"r²SCAN+rVV10": 3.56, "HSE06-D3(BJ)": 4.06}, "dipole_e_Å": 0.74}, {"state": "the saddle", "is": "a saddle", "energy_eV": -1.66, "lengths_Å": {"Hf85–F160": 1.98, "N133–H161": 1.02, "F160–H161": 1.9, "Hf85–N133": 3.57}, "angles_deg": {"H161–F160–Hf85": 107, "N133–Hf85–F160": 51, "F160–H161–N133": 144, "Hf85–N133–H161": 57}, "stiff_vibrations_per_cm": [1653, 1687, 3342, 3372, 3380, 3473, 3539], "bonded_neighbours_Å": {"Hf85": "F160 1.98, N99 2.01, N79 2.04, N94 2.05, N100 2.69", "N133": "H136 1.02, H161 1.02, H139 1.02", "F160": "Hf85 1.98", "H161": "N133 1.02"}, "bader_charges_e": {"Hf85": 2.46, "N133": -1.32, "F160": -0.77, "H161": 0.48}, "gap_eV": {"r²SCAN+rVV10": 3.72, "HSE06-D3(BJ)": 4.21}, "dipole_e_Å": 0.62}, {"state": "the path's end", "is": "a minimum", "energy_eV": -1.85, "lengths_Å": {"Hf85–F160": 1.98, "N133–H161": 1.02, "F160–H161": 1.97, "Hf85–N133": 4.32}, "stiff_vibrations_per_cm": [1652, 1691, 3366, 3366, 3378, 3456, 3545], "bonded_neighbours_Å": {"Hf85": "F160 1.98, N79 2.03, N99 2.03, N94 2.04, N100 2.60", "N133": "H136 1.01, H161 1.02, H139 1.02", "F160": "Hf85 1.98", "H161": "N133 1.02"}, "bader_charges_e": {"Hf85": 2.46, "N133": -1.33, "F160": -0.77, "H161": 0.48}, "gap_eV": {"r²SCAN+rVV10": 3.83, "HSE06-D3(BJ)": 4.34}, "dipole_e_Å": 0.54}, {"state": "the surface after the step", "is": "a minimum", "lengths_Å": {"Hf85–F160": 1.96}, "stiff_vibrations_per_cm": [3357, 3386], "bonded_neighbours_Å": {"Hf85": "F160 1.96, N79 2.03, N99 2.04, N94 2.04, N100 2.61", "F160": "Hf85 1.96"}, "bader_charges_e": {"Hf85": 2.47, "F160": -0.76}, "gap_eV": {"r²SCAN+rVV10": 3.84, "HSE06-D3(BJ)": 4.34}, "band_edges_from_the_vacuum_eV": {"r²SCAN+rVV10": {"highest_filled": -4.54, "lowest_empty": -0.71}, "HSE06-D3(BJ)": {"highest_filled": -5.14, "lowest_empty": -0.8}}, "dipole_e_Å": 0.5}, {"state": "the leaving gas", "is": "a molecule of NH₃", "lengths_Å": {"N133–H161": 1.01}, "stiff_vibrations_per_cm": [1665, 1666, 3452, 3574, 3576], "bonded_neighbours_Å": {"N133": "H161 1.01, H136 1.01, H139 1.01", "H161": "N133 1.01"}, "bader_charges_e": {"N133": -1.24, "H161": 0.41}, "homo_lumo_gap_eV": {"r²SCAN+rVV10": 6.21, "HSE06-D3(BJ)": 6.75}}]}, "structures": {"about": "Positions in Å of the reacting groups and the atoms that hold them, with the vacuum along +z. The minima and saddles are r²SCAN+rVV10's. The slab is periodic in its plane, so two bonded atoms may be printed a cell apart.", "the path's start": "N79 1.98 1.30 11.47; Hf85 1.72 1.84 13.45; N94 2.24 3.85 13.38; N99 -0.16 2.40 12.93; N100 4.42 2.37 12.90; N103 2.16 -0.91 13.00; N133 3.29 1.15 15.23; H136 3.71 1.96 15.68; H139 4.05 0.51 15.01; F160 0.73 1.26 15.14; H161 2.65 0.72 15.89", "the saddle": "N79 1.98 1.28 11.43; Hf85 1.73 1.91 13.35; N94 2.24 3.90 13.35; N99 -0.18 2.39 12.97; N100 4.35 2.35 12.95; N103 2.16 -0.92 12.98; N133 4.11 0.45 15.58; H136 4.63 0.62 16.43; H139 4.25 -0.53 15.32; F160 1.46 1.26 15.21; H161 3.12 0.55 15.81", "the path's end": "N79 2.02 1.30 11.42; Hf85 1.79 1.93 13.34; N94 2.24 3.92 13.31; N99 -0.17 2.35 13.01; N100 4.33 2.35 12.94; N103 2.15 -0.93 12.97; N133 4.67 0.00 15.92; H136 4.88 -0.13 16.90; H139 4.44 -0.92 15.53; F160 2.11 1.26 15.17; H161 3.81 0.55 15.86"}, "notes_on_the_results": {"doubts": ["At the path's start F160–H161 parted already. No saddle was located for that, and one may lie higher.", "At the saddle none of the step's own bonds is clearly forming or breaking: each is either well beyond a bond's length or little changed by the unstable mode, in which H155 moves most. So it's either a very loose saddle or that of another motion on the way, such as a group's turning. Values that rest on it are this path's, and a better path may lie lower."]}, "run_times": ["search for the step's paths with the learned potential PET-MAD and D3(BJ), 2 runs (161 atoms): 4,112 to 5,448 s each on 16 vCPUs (AMD EPYC).", "starts for a second search with the learned potential PET-MAD and D3(BJ), 2 runs (161 atoms): 515 to 592 s each on 8 vCPUs (AMD EPYC).", "searches for saddles and their ends with a learned potential, and not DFT, 2 runs (161 atoms): 38 to 84 s each on one shared H100.", "single points on a second search's paths with the learned potential PET-MAD and D3(BJ), 2 runs (161 atoms): 224 to 480 s each on 4 vCPUs (AMD EPYC, Intel Xeon).", "search for the lowest product with the learned potential PET-MAD and D3(BJ), 2 runs (161 atoms): 372 to 453 s each on 16 vCPUs (AMD EPYC).", "first guesses at the step's saddles with the learned potential PET-MAD and D3(BJ) (161 atoms): 541 s on 16 vCPUs (AMD EPYC).", "relaxations with a learned potential, and not DFT (157 atoms): 28 s on one shared H100.", "checks of the proposed structures with the learned potential PET-MAD and D3(BJ) (161 atoms): 72 s on 8 vCPUs (AMD EPYC).", "search for adsorbed complexes with the learned potential PET-MAD and D3(BJ), 2 runs (161 atoms): 984 to 1,757 s each on 16 vCPUs (AMD EPYC).", "single points of a molecule or a capped cluster in HSE06-D3(BJ), ωB97M-V, r²SCAN+rVV10, in a triple-zeta basis, in PySCF, 6 runs (29 to 33 atoms): 316 to 575 s each on 16 vCPUs (AMD EPYC, Intel Xeon).", "single points of a molecule or a capped cluster in HSE06-D3(BJ), ωB97M-V, r²SCAN+rVV10, in a triple-zeta basis, in PySCF, 2 runs (2 to 4 atoms): 10 to 11 s each on 8 vCPUs (AMD EPYC, Intel Xeon)."]}